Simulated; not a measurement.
{"formula": "CePr3N4", "space_group": "Cmmm", "property": "relaxed structure and formation energy", "method": {"name": "r²SCAN", "program": "our DFT code", "known_error": "On compounds of trivalent lanthanides with 4f in the core in our tests, it missed measured volumes by 1.5% and five formation enthalpies by 0.1 eV per atom on average. Its competing phases and elements may have used any of our builds. Put on one zero, their energies agreed within 0.13 meV per atom in nine of ten, but about one magnetic run in fifty ended in another state."}, "notes": ["A learned potential took the relaxation's first steps, and DFT finished it. No distortion of lower symmetry was looked for, except any that an order of spins or orbitals brings, so the crystal may be unstable against one.", "The hull is built from a list of measured and predicted phases of these elements, in the same method. Most of those were relaxed by a learned potential and then loosely by DFT, which in a few left the potential's cell as it was.", "The states at the Fermi level are averaged over about 0.1 eV.", "A label such as Pr1 counts that element's sites, in the structure's order.", "The formation energy is relative to fcc Ce, double hcp Pr and N₂ molecules.", "Our list of phases has no other structure of this formula, so none was compared.", "Pr is calculated as trivalent, with its 4f electrons held in the core, so their moment and levels are left out. Its PAW file is pslibrary's, regenerated with an added f projector that was set by agreement with VASP.", "Holding 4f in the core leaves false steps in formation energy from one lanthanide to the next. The energy above the hull mostly cancels these steps. r²SCAN leaves the 4f electron of trivalent Ce at the Fermi level, which can make an insulator a metal. A partly filled 4f shell has several states in r²SCAN, and a calculation can end in one that is up to 0.1 eV per atom above the lowest. A frozen 4f shell overstates the lanthanides' contraction.", "The moment on Ce is the spin alone, without the orbital moment, which opposes the spin and is usually larger."], "caution": "Some of these results are doubtful; see the notes after them.", "structure": {"cell": {"a": 7.317, "b": 10.321, "c": 3.658}, "sites": [["Ce", "2a", 0, 0, 0], ["Pr", "2b", 0.5, 0, 0], ["Pr", "4f", 0.25, 0.25, 0.5], ["N", "4h", 0.2397, 0, 0.5], ["N", "4i", 0, 0.2428, 0]], "relaxed_in": "r²SCAN", "before_relaxation": {"source": "a calculated one from the Alexandria database", "space_group": "Cmmm", "cell": {"a": 7.313, "b": 10.312, "c": 3.657}, "sites": [["Ce", "2a", 0, 0, 0], ["Pr", "2b", 0.5, 0, 0], ["Pr", "4f", 0.25, 0.25, 0.5], ["N", "4h", 0.237, 0, 0.5], ["N", "4i", 0, 0.2409, 0]]}}, "values": {"formation_energy_eV_per_atom": -1.563, "energy_above_hull_meV_per_atom": 9, "band_gap_eV": 0.0, "states_at_fermi_level_per_eV_per_atom": 0.55, "unenhanced_sommerfeld_coefficient_mJ_per_K2_per_mol_of_atoms": 1.3, "density_g_per_cm3": 7.44, "volume_Å3_per_atom": 17.26, "magnetic_order_without_the_4f_moments_of_Pr": "ferromagnetic", "kind_of_order_is_decided_in_this_method": false, "net_moment_without_the_4f_moments_of_Pr_μB_per_formula_unit": 0.49, "dimensions_of_bonding": 3, "is_polar": false, "nearest_neighbours_Å": {"Ce–N": 2.51, "Pr–N": 2.58}, "neighbours": {"Ce": "6 N (2 at 2.51 and 4 at 2.53 Å), 10 Pr (8 at 3.65 and 2 at 3.66 Å) and 2 Ce at 3.66 Å [CeN₆ octahedron]", "Pr1": "6 N (4 at 2.64 and 2 at 2.65 Å), 10 Pr (8 at 3.65 and 2 at 3.66 Å) and 2 Ce at 3.66 Å [PrN₆ octahedron]", "Pr2": "6 N (2 at 2.58 and 4 at 2.59 Å), 4 Ce at 3.65 Å and 8 Pr (4 at 3.65 and 4 at 3.66 Å) [PrN₆ octahedron]", "N1": "2 Ce at 2.53 Å and 4 Pr (2 at 2.58 and 2 at 2.64 Å)", "N2": "1 Ce at 2.51 Å and 5 Pr (4 at 2.59 and 1 at 2.65 Å)"}, "lowest_mixture_of_other_formulas": [{"formula": "CePr5N6", "space_group": "C2/m", "share_of_atoms": 0.75, "formation_energy_eV_per_atom": -1.555, "structure_is_from": "Alexandria"}, {"formula": "CePrN2", "space_group": "R-3m", "share_of_atoms": 0.25, "formation_energy_eV_per_atom": -1.621, "structure_is_by_analogy": true}], "energy_above_that_mixture_meV_per_atom": 9}, "notes_on_the_results": {"notes": ["Through its 6 N, Ce shares edges with 2 Ce and 10 Pr, and corners with 6 Pr. Through its 6 N, Pr1 shares edges with 2 Ce and 10 Pr, and corners with 6 Ce. Through its 6 N, Pr2 shares edges with 4 Ce and 8 Pr, and corners with 6 Pr (Pr–N–Pr 177°).", "The relaxed crystal is itself among the listed phases, one from Alexandria.", "The magnetic order is undecided, since the lowest states are too close to rank with confidence. DFT often gives a metal weak moments, outside its 4f shells, that the real one lacks, so this one's may not be real. In the real crystal, ordered 4f spins can induce such weak moments, and set their order."]}, "run_times": {"relaxation_and_ground_state": ["The learned potential PET-OMat, first guess at the structure, which DFT may not use (8 atoms): 11 s on 4 vCPUs (AMD EPYC).", "Our DFT code, r²SCAN single point, 11 runs (8 atoms): from 9 s (240 k-points, light settings) to 34 s (320 k-points, spin-polarised, light settings) on 4 vCPUs (Intel Xeon), summing to 4.1 min.", "Our DFT code, r²SCAN single point, 9 runs (spin-polarised): from 8 s (16 atoms, 160 k-points, light settings) to 62 s (32 atoms, 64 k-points, light settings) on 16 vCPUs, summing to 3.5 min.", "Our DFT code, r²SCAN relaxation, 3 runs (8 atoms, 250 k-points): from 5 s (6 steps) to 22 s (spin-polarised, 6 steps) on 16 vCPUs, summing to 32 s.", "Our DFT code, r²SCAN single point (16 atoms, 120 k-points, spin-polarised, light settings): 32 s on 16 vCPUs (Intel Xeon).", "Our DFT code, r²SCAN single point with band energies (8 atoms, 672 k-points, bands at 272 k-points, spin-polarised): 10 s on 16 vCPUs (AMD EPYC).", "Together these used 92 vCPU-minutes."]}}